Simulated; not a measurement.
{"title": "Bi dissolved in ZrSi₂", "series": ["Bi in silicides, on a metal's site", "Bi in silicides, on a non-metal's site", "Guests in ZrSi₂, on the Si site", "Guests in ZrSi₂, on the Zr site"], "method": "Plane-wave PAW DFT in our DFT code, in a neutral periodic cell of the ideal crystal, of fixed size, at 0 K, with no zero-point energy or spin–orbit coupling. The learned potential PET-MAD-S 1.6 proposed starting structures, and gives none of the values. r²SCAN relaxed them with quicker settings: a 2×2×2 k-mesh, a smearing of 0.2 eV, coarser grids, larger cores for a host's late metals, and plane waves that fade out around 390 eV. r²SCAN's energies are single points at those structures, on a 5×5×5 mesh (interpolated from a coarser one) with that cutoff at 390 eV and a search for lower electronic and magnetic states, and are extrapolated from a smearing of 0.1 eV to none. PBEsol, RPBE and optB86b-vdW gave single points on the coarse mesh, with spin only where r²SCAN has moments and with those structures stretched to each one's own lattice, and take r²SCAN's correction for the mesh.", "definitions": "A solution energy is that of putting one guest atom in the crystal, and is positive where that costs energy. The guest comes from rhombohedral Bi. A removed host atom goes to a reservoir at either of two limits. Each is where the host meets that pure element (hexagonal close-packed Zr; diamond-cubic Si) or, if that comes first, where the other element's vacancies cost nothing. Each method has its own limits, which are named as in r²SCAN. These are outer bounds, which ignore antisites, the host's other compounds and any that the guest would form. A relaxation volume is by how much the defect would swell the crystal at a fixed shape (which the bulk modulus also assumes), from the cell's pressure. The strain energy is roughly what that swelling would take off the solution energy, and hasn't been taken off. A route's highest saddle includes the making of any vacancy, and so is its activation energy in equilibrium, along its easiest direction. Routes and sites that aren't listed aren't compared, and may be lower.", "known_errors": "These solution energies haven't been checked against measurements. In compounds, activation energies were on average 51% off the measured ones, and 9 of 10 were too high. That misses our mark for the values. In tests, a final mesh 1.6 times as dense moved 9 solution energies by 0.03 eV on average (0.9% of their size, and 0.06 eV at most). Cells of twice the size moved 15 solution energies by 0.05 eV on average (1.4% of their size, and 0.19 eV at most). VASP in our DFT code's place moved 9 solution energies by 0.01 eV on average (0.3% of their size, and 0.03 eV at most).", "host": {"name": "ZrSi₂", "structure": "ZrSi₂ type (C49)", "space_group": "Cmcm (63)", "r²SCAN lattice constants, Å": [3.688, 14.868, 3.666], "r²SCAN bulk modulus, GPa": 133, "supercell": "120 sites, at least 13.93 Å from their images", "formation energy, eV per atom": {"r²SCAN": -0.66, "PBEsol": -0.76, "RPBE": -0.63, "optB86b-vdW": -0.67}, "r²SCAN mean Bader charges, e": {"Zr": 1.44, "Si": -0.72}, "r²SCAN chemical potentials, in eV from the pure elements'": {"Zr-rich (where Si vacancies cost nothing)": {"Zr": -0.4, "Si": -0.79}, "Si-rich": {"Zr": -1.99, "Si": 0.0}}}, "sites": {"on the Zr site": {"solution energy, eV": {"against pure Zr": {"r²SCAN": 5.89, "PBEsol": 5.72, "RPBE": 5.45, "optB86b-vdW": 5.54}, "Zr-rich (where Si vacancies cost nothing)": {"r²SCAN": 5.49, "PBEsol": 5.72, "RPBE": 5.22, "optB86b-vdW": 5.54}, "Si-rich": {"r²SCAN": 3.9, "PBEsol": 3.44, "RPBE": 3.56, "optB86b-vdW": 3.53}}, "agreement": "r²SCAN, PBEsol, RPBE and optB86b-vdW put its value against pure Zr from 5.45 to 5.89 eV, a spread of 7% of r²SCAN's value.", "in r²SCAN": {"guest's nearest atoms' distances, Å": {"Si": [2.75, 2.76, 2.76, 2.77, 2.93, 2.94, 2.94, 2.94, 3.4, 3.4]}, "guest's Bader charge, e": 0.41, "guest's Bader volume, Å³": 21.1, "guest's moment, μB": 0.0, "relaxation volume, Å³": 17.2, "those distances in the perfect crystal, Å": {"Si": [2.72, 2.72, 2.72, 2.72, 2.82, 2.82, 2.82, 2.82, 2.98, 2.98]}, "guest's distance from the site, Å": 0.45, "largest move of a host atom, Å": 0.27, "strain energy of the fixed cell, eV": 0.06, "atoms around the guest (x y z from it, Å)": "Si 2.04 -1.85 -0.01; Si -2.05 -1.85 -0.01; Si -0.01 -1.87 2.04; Si -0.01 -1.86 -2.05; Si 1.84 1.36 1.83; Si -1.86 1.36 1.83; Si 1.84 1.36 -1.85; Si -1.85 1.36 -1.85; Si 1.85 2.85 -0.01; Si -1.86 2.85 -0.01"}}, "on the Si site": {"solution energy, eV": {"against pure Si": {"r²SCAN": 1.84, "PBEsol": 1.9, "RPBE": 1.92, "optB86b-vdW": 1.83}, "Zr-rich (where Si vacancies cost nothing)": {"r²SCAN": 1.05, "PBEsol": 0.77, "RPBE": 1.09, "optB86b-vdW": 0.83}, "Si-rich": {"r²SCAN": 1.84, "PBEsol": 1.9, "RPBE": 1.92, "optB86b-vdW": 1.83}}, "agreement": "r²SCAN, PBEsol, RPBE and optB86b-vdW put its value against pure Si from 1.83 to 1.92 eV, a spread of 5% of r²SCAN's value.", "in r²SCAN": {"guest's nearest atoms' distances, Å": {"Si": [2.78, 2.78, 2.78, 2.78, 3.49, 3.49, 3.51, 3.51], "Zr": [2.91, 2.91, 2.91, 2.91]}, "guest's Bader charge, e": -0.42, "guest's Bader volume, Å³": 23.5, "guest's moment, μB": 0.0, "relaxation volume, Å³": 14.1, "those distances in the perfect crystal, Å": {"Si": [2.6, 2.6, 2.6, 2.6], "Zr": [2.82, 2.82, 2.82, 2.82]}, "guest's distance from the site, Å": 0.0, "largest move of a host atom, Å": 0.18, "strain energy of the fixed cell, eV": 0.04, "atoms around the guest (x y z from it, Å)": "Si -1.97 -0.01 1.96; Si -1.97 -0.01 -1.96; Si 1.98 -0.01 -1.96; Si 1.98 -0.01 1.96; Zr -1.91 2.19 0.00; Zr 0.00 -2.20 -1.90; Zr 1.91 2.19 0.00; Zr 0.00 -2.20 1.90; Si 0.00 2.97 -1.83; Si 0.00 2.97 1.83", "each Wyckoff site's energy over the lowest, with the quicker settings, eV": [["4c", 0.99], ["4c", 0.0]]}}}, "compared": {"Zr-rich (where Si vacancies cost nothing)": {"lowest of these sites": {"r²SCAN": "Si site", "PBEsol": "Si site", "RPBE": "Si site", "optB86b-vdW": "Si site"}, "each route's highest saddle over the guest on its lowest site, or in a pair with a vacancy where that lies lower, eV": {"by Si vacancies": {"r²SCAN": 1.06, "PBEsol": 1.0, "RPBE": 0.97, "optB86b-vdW": 0.97}}, "such a pair's depth under the lowest site, with its vacancy paid for and with no clusters, eV": {"on Si sites": {"r²SCAN": 0.38, "PBEsol": 0.4, "RPBE": 0.42, "optB86b-vdW": 0.44}}}, "Si-rich": {"lowest of these sites": {"r²SCAN": "Si site", "PBEsol": "Si site", "RPBE": "Si site", "optB86b-vdW": "Si site"}, "each route's highest saddle over the guest on its lowest site, eV": {"by Si vacancies": {"r²SCAN": 1.47, "PBEsol": 1.74, "RPBE": 1.38, "optB86b-vdW": 1.54}}}}, "run_times": ["r²SCAN relaxation of the perfect supercell, in our DFT code (120 atoms): 83 s on 16 vCPUs (AMD EPYC).", "r²SCAN single points at the full cutoff, on the fine mesh with a search for lower electronic states, and on the coarse mesh, in our DFT code, 3 runs (120 atoms): 25 to 34 s each on one H100.", "single points in PBEsol, RPBE, optB86b-vdW, in our DFT code, 3 runs (120 atoms): 9 to 12 s each on one H100.", "relaxations of a reference crystal or molecule in each functional, in our DFT code, 8 runs (2 to 8 atoms): 5 to 55 s each on 8 vCPUs (AMD EPYC, Intel Xeon 6975P-C).", "a search for single sites' forms with the learned potential PET-MAD-S 1.6, which only proposes structures, 2 runs (120 atoms): 91 to 173 s each on 4 vCPUs (Intel Xeon).", "r²SCAN relaxations of one site, in our DFT code, 2 runs (120 atoms): 103 to 168 s each on 8 vCPUs (AMD EPYC 9755)."]}